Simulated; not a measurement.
{"fragment": "Co(EtCp)2", "formula": "CoC14H18", "covered_by": "I*, 7 in the cell, or 4.7 a nm²", "abbreviations": {"EtCp": "ethylcyclopentadienyl, C7H9"}, "face": "CoSi₂(111)", "about": "Part of a network of reactions for the thermal atomic layer deposition of CoSi2 on itself. The slab was cut from the crystal at rev-vdW-DF2's lattice (a = 5.349 Å), and is 10.7 Å thick, with its lowest 50% of atoms held and Si outermost. In rev-vdW-DF2 it had the lowest surface energy of 18 endings of 9 low-index faces that aren't polar, each in its smallest cell, at chemical potentials midway between those of the film's equilibria with its two neighbouring solids. In rev-vdW-DF2's tests of this slab with Cl, CO and an adatom, a finer k-mesh than the energies' moved an energy of adsorption by up to 0.02 eV (1.6%), a wider cell (where the site was the same) by 0.01 eV (1.2%), and more held layers by 0.09 eV (7.5%), where the percentages are of those energies' mean size.", "method": "Plane-wave PAW DFT in our DFT code. rev-vdW-DF2 made the structures and vibrations, from starts that learned potentials proposed, and r²SCAN+rVV10, optB88-vdW and RPBE are single points on those structures. optB88-vdW is close kin to rev-vdW-DF2, so their agreement shows little. RPBE has no dispersion, so it binds large fragments too weakly, to the slab and to each other. A star marks what is adsorbed. Energies are electronic, with no zero-point energy unless they say so. PET-MAD ran with D3 dispersion. The slab is Co48Si96, with its lowest 72 atoms held, in a cell of 1.49 nm² by 32.5 Å, with a dipole correction. Its k-mesh is 2×2 shifted for structures and 3×3 shifted for energies, which are extrapolated from a Gaussian smearing of 0.2 eV. Each energy had a search for lower electronic states. rev-vdW-DF2's also tested for a magnet, and the other methods have spin only where it found one. In a bond or a structure the slab's atoms are marked (s) and the layer's (l), and z is from the slab's highest atom under the layer alone. Atoms count as bonded within 1.22 times the sum of their covalent radii plus 0.1 Å, and hollows of different stacking aren't told apart. Wavenumbers are with the slab held still, so by the reduced mass the stretch of a bond to one of its atoms is too low, by up to about half where that atom is much the lighter. The layer is held still too, so the stretch of a heavy atom's bond to one of its light atoms can be several times too low. The layer's copies are spectators, and whatever the equation names is added to them. Every structure has that same count, which stay whole on the slab but are arranged anew, and its energy is taken against the layer alone, as its own search arranged it, which needn't be the lowest way. What is added can squeeze the spectators into the rest of a small cell, which can cost more than on a wide face at this coverage. Only a metal atom that is added, bare or in a complex, may bond to spectators, and not if one of its ligands is their like. Any other bond to one counts as another species, and so as another step. Whether such a layer would form, or last at a process's temperature, isn't tested here.", "the_layer_alone_in_rev-vdW-DF2": {"copies_by_their_bonds": {"I to 1 Co and 1 Si": 7}}, "known_errors": ["Against 9 binding energies of H, O and small molecules on Ru, Rh and Ir, derived from measurements, the mean absolute error was 0.33 eV (29% of the mean size) in rev-vdW-DF2, 0.49 (43%) in r²SCAN+rVV10, 0.33 (29%) in optB88-vdW and 0.29 (25%) in RPBE. In rev-vdW-DF2, all of them were too strong. RPBE's error is mostly that of NH₃ and two alkanes, which it binds too weakly or not at all. In rev-vdW-DF2, 7 differences between them of over 0.2 eV (0.61 on average) were 25% off, and 100% had the right sign. So rev-vdW-DF2 missed our pass mark (0.2 eV and 25%, with differences under 50% off and 85% right in sign). Trends between faces are barely tested. No measured case had a halogen, a precursor or a large ligand, or was on Mo or a compound.", "In all 26 whole reactions that were checked against tabulated enthalpies (of metal halides, carbonyls and RuO₄), all four methods put the way from the gaseous precursor to the film too far uphill, by a mean 1.6 to 1.9 eV a molecule (47% to 57% of the mean size). Their spread doesn't show this error, and how it's shared among the steps is unknown.", "That check is of clean faces. Among spectators only two values were checked, water's binding among O on Ru and CO's barrier to burning among O on Rh (with 0.44 of a layer, against the measured 0.5), and the mean absolute error was 0.18 eV (20% of the mean size) in rev-vdW-DF2, 0.33 (37%) in r²SCAN+rVV10, 0.18 (21%) in optB88-vdW and 0.27 (30%) in RPBE. These are too few for a pass.", "A lower arrangement may exist. A fragment that is no step's reactant has seldom had such a start.", "Of 161 random states and tops on covered faces, a search twice as long from another seed found one lower by over 0.1 eV for 29 (18%), by 1.12 eV at most, and only a higher one for 25. It found one for 1 of the 2 that had none.", "In 14 random cases with no spin in the narrower cells, VASP's r²SCAN+rVV10 gave the saddles' heights over their two ends within 0.008 eV of this program's on average (1.0% of their mean size), and 0.04 eV at worst."], "search": "The learned potential PET-MAD relaxed 56 starts, and then 32 changes to the lowest. The starts brought the free molecule down onto the layer or into a hole in it, or took its poses from the clean face, so a lower form may lie behind a barrier. Another learned potential relaxed the lowest again. DFT relaxed 5 of the proposed structures. The given state is from one that was taken from the path of a step.", "reaction": "Co(EtCp)2(g) → Co(EtCp)2*", "its_energy_eV": {"covered": {"rev-vdW-DF2": -1.55, "r²SCAN+rVV10": -1.4, "optB88-vdW": -1.84, "RPBE": 0.0, "range": "1.84 eV, 154% of their mean size (0.44 eV without RPBE)", "signs": "too near zero to tell"}, "clean": {"rev-vdW-DF2": -1.85, "r²SCAN+rVV10": -1.96, "optB88-vdW": -1.95, "RPBE": -0.57}}, "rise_from_the_clean_face_eV": {"rev-vdW-DF2": 0.29, "r²SCAN+rVV10": 0.56, "optB88-vdW": 0.1, "RPBE": 0.57, "range": "0.47 eV, 124% of their mean size (0.46 eV without RPBE)", "signs": "agree"}, "in_rev-vdW-DF2": {"bonded": "it lies clear of the slab", "bonded_on_the_clean_face": "no bond to the slab", "bonds_to_the_slab_Å": "none, and the nearest contact is 3.10 Å", "own_bonds_Å": {"C2–C6": 1.53, "Co1–C9": 2.06, "C6–C9": 1.49, "Co1–C10": 2.04, "C9–C10": 1.44, "Co1–C12": 2.04, "C10–C12": 1.43, "Co1–C14": 2.04, "C12–C14": 1.43, "Co1–C16": 2.04, "C9–C16": 1.44, "C14–C16": 1.43, "C18–C22": 1.53, "Co1–C25": 2.06, "C22–C25": 1.49, "Co1–C26": 2.05, "C25–C26": 1.43, "Co1–C28": 2.04, "C26–C28": 1.43, "Co1–C30": 2.03, "C28–C30": 1.43, "Co1–C32": 2.03, "C25–C32": 1.44, "C30–C32": 1.43}, "bader_charge_e": 0.62, "bader_charges_e": {"Co1": 0.71, "C2": 0.03, "C6": 0.05, "C9": -0.07, "C10": -0.1, "C12": -0.09, "C14": -0.09, "C16": -0.11, "C18": 0.03, "C22": 0.07, "C25": -0.07, "C26": -0.11, "C28": -0.1, "C30": -0.1, "C32": -0.11}, "work_function_eV": {"the_layer_alone": 4.49, "with_it": 3.31}, "wavenumbers_cm-1": "25 30 36 39 52 55 63 80 94 117 139 175 192 213 225 236 299 322 323 364 400 422 445 470 498 555 564 579 592 629 671 758 768 811 821 825 826 838 849 866 875 890 892 896 905 965 975 1011 1013 1031 1033 1038 1039 1046 1047 1052 1055 1192 1200 1219 1223 1251 1256 1303 1310 1342 1345 1357 1359 1366 1367 1385 1389 1403 1424 1440 1446 1447 1452 1459 1465 2877 2938 2941 2952 2965 2983 3000 3012 3014 3018 3111 3117 3123 3131 3136 3138 3147 3149", "to_the_nearest_spectators_Å": ["H8–I(l) 2.96", "H24–I(l) 3.02", "H13–I(l) 3.13"], "structure_Å": "Co1 0.00 0.00 4.84; C2 3.71 0.76 4.73; H3 3.34 0.37 5.69; H4 3.65 1.86 4.76; H5 4.77 0.49 4.64; C6 2.93 0.18 3.55; H7 3.37 0.55 2.60; H8 3.04 -0.91 3.51; C9 1.47 0.52 3.51; C10 0.83 1.69 4.04; H11 1.32 2.48 4.61; C12 -0.57 1.62 3.74; H13 -1.33 2.34 4.03; C14 -0.81 0.41 3.01; H15 -1.78 0.05 2.68; C16 0.45 -0.26 2.87; H17 0.60 -1.25 2.42; C18 -3.60 -2.23 6.38; H19 -4.65 -2.34 6.08; H20 -3.57 -1.94 7.44; H21 -3.11 -3.21 6.29; C22 -2.90 -1.18 5.50; H23 -3.42 -0.22 5.57; H24 -2.97 -1.49 4.45; C25 -1.47 -1.00 5.88; C26 -0.91 0.05 6.67; H27 -1.47 0.90 7.07; C28 0.50 -0.16 6.81; H29 1.20 0.49 7.32; C30 0.83 -1.36 6.10; H31 1.82 -1.78 5.97; C32 -0.38 -1.88 5.52; H33 -0.46 -2.75 4.88; I(l) 4.41 -3.10 2.09; I(l) -3.06 -3.34 2.06; I(l) -3.13 3.95 2.05"}, "doubts": ["Some of these results are doubtful; see the notes after them."], "notes_on_the_results": {"doubts": ["Co(EtCp)2* has no bond to the surface, but a Bader charge of +0.62 e in rev-vdW-DF2. The energy of such a transfer of charge depends on the cell's area, and these functionals tend to overstate it.", "Co(EtCp)2* on the clean face has no bond to the surface, but a Bader charge of +0.62 e in rev-vdW-DF2. The energy of such a transfer of charge depends on the cell's area, and these functionals tend to overstate it."]}, "run_times": ["a search for a fragment's layers with the learned potential PET-MAD (158 atoms): 3,680 s on 16 vCPUs (AMD EPYC).", "anneals by molecular dynamics, and relaxations with a learned potential, and not DFT (151 atoms): 76 s on one shared H100.", "relaxations with a learned potential, and not DFT, 2 runs (151 to 184 atoms): 1 to 3 s each on one shared H100.", "rev-vdW-DF2 relaxation of a slab in our DFT code, 9 runs (151 to 184 atoms): 93 to 2,876 s each on 16 vCPUs (AMD EPYC, Intel Xeon).", "rev-vdW-DF2 single point on a slab in our DFT code, with a search for lower electronic states, 3 runs (151 atoms): 92 to 1,380 s each on 16 vCPUs (Intel Xeon).", "a search for a fragment's poses with the learned potential PET-MAD (177 atoms): 1,733 s on 16 vCPUs (AMD EPYC).", "a search for a fragment's poses among spectators with the learned potential PET-MAD (184 atoms): 827 s on 16 vCPUs (Intel Xeon).", "r²SCAN+rVV10 single point on a slab in our DFT code, with a search for lower electronic states, 2 runs (151 to 184 atoms): 357 to 665 s each on 16 vCPUs (AMD EPYC, Intel Xeon).", "optB88-vdW single point on a slab in our DFT code, with a search for lower electronic states, 2 runs (151 to 184 atoms): 97 to 176 s each on 16 vCPUs (AMD EPYC, Intel Xeon).", "RPBE single point on a slab in our DFT code, with a search for lower electronic states, 2 runs (151 to 184 atoms): 146 to 236 s each on 16 vCPUs (Intel Xeon).", "a run of our DFT code that needed more memory (184 atoms): 258 s on 16 vCPUs (AMD EPYC).", "rev-vdW-DF2 single point on a slab in our DFT code, with a search for lower electronic states (184 atoms): 446 s on 32 vCPUs (AMD EPYC).", "rev-vdW-DF2 force constants of an adsorbate by finite differences in our DFT code, 6 runs (184 atoms): 1,456 to 3,232 s each on 16 vCPUs (AMD EPYC, Intel Xeon)."]}